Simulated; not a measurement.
{"property": "formation energy and charge levels of a defect in a 2D semiconductor or insulator", "host": "monolayer SnSe (puckered)", "formula": "SnSe", "defect": "S on a site of Se", "symbol": "S_Se", "series": ["Atoms on a site of Se, in monolayer SnSe, with what is put in changing", "Monolayers with S on the site of an anion, with the host changing"], "method": "Plane-wave PAW DFT in our DFT code, on a free-standing monolayer that repeats only in its plane, with no symmetry and no vibrations. r²SCAN+rVV10 made 77 rough relaxations in a cell of 48 sites at one k-point, from different sites, remade bonds, random moves and net spins, and from the lowest neutral shapes among 120 relaxations in the learned potential PET-MAD and in another. r²SCAN+rVV10 relaxed the lowest few at each charge in the main cell of 100 sites at Γ, and HSE06, which has no dispersion here, relaxed the lowest few of those, and each charge's shape at the next. r²SCAN+rVV10 also tried HSE06's lowest. rev-vdW-DF2 relaxed only r²SCAN+rVV10's lowest, or failing that HSE06's. Each of these three functionals has its own lattice, which is held. Forces were brought under 0.025 eV/Å. The charges from −2 to +2 were tried. The screened hybrid is a single point on HSE06's structure. It is r²SCAN with a share of exact exchange that follows the sheet's calculated screening, from 7% at short range to 100% at long range. Spin–orbit coupling is only in the values that name it, which are single points with any moment along the normal. Each listed charge's lowest state in the main cell was tested by our DFT code's search for lower electronic states. A charged cell is corrected to a lone defect by our own form of the dielectric-slab correction (after Komsa and others, Phys. Rev. X 4, 031044), with r²SCAN+rVV10's static polarisabilities and the far atoms' potentials.", "lab_check_and_known_error": "This kind missed its lab check for levels, sites and ionisation energies, and passed it for the type of doping. The levels were measured by tunnelling in Mo and W dichalcogenides on substrates, while these sheets are free, and are themselves uncertain by 0.1 to 0.35 eV. With spin–orbit shifts added, HSE06's one-electron levels missed 21 measured depths by 0.30 eV on average (14% of the gap, against a mark of 10%), mostly by being shallower, and ordered 87% of clearly different pairs rightly. Its charge transition levels missed 12 by 0.29 eV (15%), the screened hybrid's by 0.27 (14%), and both ordered only 55% rightly. HSE06 had the measured type of doping in 24 of 26 cases, and the site, shape or spin in 10 of 14, some of them measured on thicker crystals, and two hosts' ionisation energies missed by 3% on average. Before doubtful measurements were set aside those were 25 of 29, 10 of 15 and, for three hosts, 6%. No formation energy was checked against a measurement. In r²SCAN+rVV10, and mostly in Mo and W dichalcogenides, a cell about twice as large moved formation energies and levels by 0.02 eV on average (under 1% of the mean energy or gap), though a shallow carrier's can move by 0.2. In that functional VASP repeated 49 formation energies to 0.02 eV on average (0.7% of their mean size), and 99 levels to under 0.01 eV (0.3% of the gap). In 59 cases from across this kind, a search with three times the starts found an HSE06 state that was over 0.1 eV lower (4% of a typical gap) at 10 of 195 charges, by up to 0.85 eV, though at none in a Mo or W dichalcogenide.", "definitions": "A defect counts as named while its guests stay near their sites and no other atom leaves its own by most of a bond. Other defects of the same atoms, such as swaps, weren't searched in full. Charge transition levels are thermodynamic, between the lowest shapes and spins found at each charge, and include the weakly screened energy of charging a sheet in vacuum. Of the band gaps, only the screened hybrid's and G₀W₀'s have that energy too, so a level just beyond another method's edge (a negative depth) can be inside a free sheet's gap. The screened hybrid's depths can be a few tenths of an eV too large, as its gap is mostly wider than G₀W₀'s and lacks spin–orbit coupling. A substrate or a dielectric would narrow the gap, and make donors and acceptors shallower. A carrier spreads over the cell if its mean weight on the outer half of the atoms is over 60% of that on all. A charge that is only such a carrier isn't counted, and a method that doesn't hold a charge has no value for its levels. A defect that is positive at mid-gap acts as a donor, and one that is negative as an acceptor, while a neutral one may still be a deep trap. There two charges are given where a level lies within 0.1 eV, and a neutral defect's spread carrier counts as given up. The screening length is 2π times the in-plane polarisability. One-electron levels are Kohn–Sham eigenvalues above that method's valence band, aligned by the far atoms with no charge correction. They're among the ten bands on either side of the last filled one, less those that spread over the cell. Without spin or spin–orbit coupling each holds two electrons. HSE06's solid reservoirs have r²SCAN+rVV10's cells, which are scaled to its own minimum unless they hold layers, chains or molecules. In a limit that is rich in one of the host's elements, the monolayer sets the other's, and no further compound is considered. A method in which the monolayer is unstable against its elements has no such limits. Heights count from the bent sheet, and nearest atoms are in Å from the defect's middle, with z along the normal. Moments are Hirshfeld's. A small v is a vacancy.", "notes": ["S_Se(-2) is counted, in r²SCAN+rVV10 and the runs that start from it, with another shape. There: One S lies 0.12 Å inwards and 0.46 Å sideways from a site of Se, with 3 Sn at 2.55 and 2.76 (×2) Å. Of the host's atoms, these have drawn together: Sn–Sn from 4.17 to 3.00 Å. Of the host's atoms, these have drawn apart: Se–Sn from 2.81 to 3.42 Å and Se–Sn from 2.81 to 3.43 Å. The sheet bends by 0.3 Å across the cell.", "In r²SCAN+rVV10 the level to the charge +2 lies well inside the valence band, and isn't listed.", "At the charge +1, r²SCAN+rVV10 didn't hold a further hole at the defect.", "At the charge -1, HSE06 didn't hold a further electron at the defect.", "In the screened hybrid the charge -2 isn't listed as stable, since it's the lowest only at Fermi levels where the perfect sheet itself traps carriers, or within 0.05 eV of those."], "host_values": {"lattice_constants_Å": {"HSE06": [4.196, 4.51], "r²SCAN+rVV10": [4.168, 4.492], "rev-vdW-DF2": [4.267, 4.393]}, "bonds_in_HSE06_Å": {"Sn–Se": [2.69, 2.82]}, "band_gap_eV": {"HSE06": 1.6, "screened hybrid": 2.19, "r²SCAN+rVV10": 1.39, "rev-vdW-DF2": 1.01, "r²SCAN+rVV10 with spin–orbit coupling": 1.3, "G₀W₀ from r²SCAN, on HSE06's structure": 2.22}, "valence_band_from_the_vacuum_eV": {"HSE06": -4.77, "screened hybrid": -5.08, "r²SCAN+rVV10": -4.65, "rev-vdW-DF2": -4.53, "r²SCAN+rVV10 with spin–orbit coupling": -4.64}, "static_screening_length_in_r²SCAN+rVV10_Å": 116.7, "carriers_trapped_by_the_perfect_sheet": {"about": "In the same cells and methods, the sheet with no defect was searched for a pair of holes or of electrons that traps itself, from joined atoms and broken bonds, and in HSE06 for a single carrier, from a few distortions. A positive depth means that they are lower trapped than in the band, and a negative one that the state is metastable. No barrier to trapping was calculated, and none of this was checked against a measurement.", "states": [{"carriers": "two electrons", "structure_in_HSE06": "Of the host's atoms, these have drawn together: Se–Sn from 3.37 to 2.87 Å, Se–Sn from 3.37 to 2.95 Å and Sn–Sn from 4.20 to 3.13 Å. Of the host's atoms, these have drawn apart: Se–Sn from 2.82 to 3.43 Å (×2). The sheet bends by 0.4 Å across the cell.", "transition": "(0/-2)", "below_the_conduction_band_eV": {"HSE06": -0.22, "screened hybrid": 0.1, "r²SCAN+rVV10": -0.31}}]}, "formation_energy_eV_per_formula_unit": {"HSE06": -0.79, "r²SCAN+rVV10": -0.65, "rev-vdW-DF2": -0.69}}, "formation_energy_when_neutral_eV": {"from α-S and solid Se (P3_121)": {"HSE06": -0.01, "r²SCAN+rVV10": -0.09, "rev-vdW-DF2": -0.13}, "on the two limits": "They are lower bounds, since a guest's own compounds with the host's elements may form first, which can raise them by several eV.", "Sn-rich, with S from α-S": {"HSE06": -0.79, "r²SCAN+rVV10": -0.74, "rev-vdW-DF2": -0.81}, "Se-rich, with S from α-S": {"HSE06": -0.01, "r²SCAN+rVV10": -0.09, "rev-vdW-DF2": -0.13}}, "charge_with_the_Fermi_level_at_mid_gap": {"HSE06": "0", "screened hybrid": "0", "r²SCAN+rVV10": "0", "rev-vdW-DF2": "0"}, "charges_stable_within_the_gap": {"HSE06": [0], "screened hybrid": [0]}, "charge_transition_levels": [{"transition": "(0/-2)", "from_the_vacuum_eV": {"HSE06": -2.95, "screened hybrid": -2.99, "r²SCAN+rVV10": -2.98, "r²SCAN+rVV10 with spin–orbit coupling": -3.0}, "above_the_valence_band_eV": {"HSE06": 1.82, "screened hybrid": 2.1, "r²SCAN+rVV10": 1.68, "r²SCAN+rVV10 with spin–orbit coupling": 1.65}, "below_the_conduction_band_eV": {"HSE06": -0.22, "screened hybrid": 0.1, "r²SCAN+rVV10": -0.29, "r²SCAN+rVV10 with spin–orbit coupling": -0.35}, "notes_on_the_results": {"caution": ["In HSE06 and the screened hybrid the perfect sheet's own level for trapped electrons is deeper than this one or within 0.2 eV of it, so in this step the defect holds them little better, if at all. At the charge -2, r²SCAN+rVV10 has another shape or spin than HSE06, and rev-vdW-DF2 starts from that."]}}], "agreement_of_the_methods": "HSE06, r²SCAN+rVV10 and rev-vdW-DF2 all put the formation energy from the elements within 0.15 eV of zero. HSE06, screened hybrid, r²SCAN+rVV10 and rev-vdW-DF2 agree on its charge at mid-gap. From the vacuum, the 3 functionals' (0/-2) levels span 0.04 eV, or 3% of HSE06's gap.", "states": [{"charge": 0, "method": "HSE06", "net_spin_μB": 0, "structure": "One S lies 0.17 Å inwards and 0.06 Å sideways from a site of Se, with 3 Sn at 2.56 and 2.69 (×2) Å.", "Bader_charges_e": ["S -1.05"], "one_electron_levels_in_the_gap_eV": {"HSE06": [], "r²SCAN+rVV10 with spin–orbit coupling": []}, "nearest_atoms": ["S 0.00 0.00 1.03", "Sn 0.00 -0.42 -1.50", "Sn 2.01 1.75 1.37", "Sn -2.01 1.75 1.37", "Sn -2.09 -2.68 1.40", "Sn 2.08 -2.68 1.40", "Se 2.09 2.20 -1.29", "Se -2.09 2.20 -1.29", "Se -2.09 -2.31 -1.26", "Se 2.08 -2.31 -1.27", "Se -4.17 -0.06 1.20", "Se 4.17 -0.06 1.20"]}, {"charge": -2, "method": "HSE06", "net_spin_μB": 0, "structure": "One S lies 0.07 Å inwards and 0.66 Å sideways from a site of Se, with 3 Sn at 2.52, 2.63 and 2.69 Å. From it, that site's other neighbours are 1 Sn at 3.56 Å. Of the host's atoms, these have drawn together: Se–Sn from 3.37 to 2.83 Å, Se–Sn from 3.37 to 2.97 Å and Sn–Sn from 4.20 to 2.97 Å. Of the host's atoms, these have drawn apart: Se–Sn from 2.82 to 3.58 Å and Se–Sn from 2.82 to 3.95 Å. The sheet bends by 0.4 Å across the cell.", "Bader_charges_e": ["S -1.06"], "one_electron_levels_in_the_gap_eV": {"HSE06": ["0.78: filled, 76% on Sn, 20% on Se"], "r²SCAN+rVV10 with spin–orbit coupling": ["0.87 (×2): filled"]}, "charge_correction_eV": 1.75, "nearest_atoms": ["S 0.00 0.00 1.36", "Sn -1.22 2.22 2.07", "Sn 0.12 0.21 -1.15", "Sn -1.85 -1.95 1.52", "Sn 1.63 3.08 2.11", "Sn 2.26 -2.05 1.53", "Se 2.15 2.85 -0.53", "Se -1.79 2.85 -0.53", "Se -1.99 -1.74 -1.19", "Se 2.27 -1.64 -1.12", "Se 0.18 -3.96 1.27", "Se -4.16 0.29 1.38"], "next_states_found": [{"higher_by_eV": {"HSE06": 0.03}, "net_spin_μB": 0, "structure": "One S lies 0.08 Å inwards and 0.48 Å sideways from a site of Se, with 3 Sn at 2.54 and 2.79 (×2) Å. Of the host's atoms, these have drawn together: Sn–Sn from 4.20 to 2.98 Å. Of the host's atoms, these have drawn apart: Se–Sn from 2.82 to 3.49 Å and Se–Sn from 2.82 to 3.50 Å. The sheet bends by 0.2 Å across the cell."}]}], "run_times": ["r²SCAN+rVV10 single point in our DFT code (48 atoms): 23 s on 4 vCPUs (AMD EPYC).", "r²SCAN+rVV10 rough relaxations of the search, up to eight in turn, in our DFT code, 19 runs (48 atoms): 35 to 2,957 s each on 4 vCPUs (AMD EPYC, Intel Xeon).", "relaxations with a learned potential, and not DFT (48 atoms): 8 s on one shared H100.", "relaxations with the learned potential PET-MAD, and not DFT (48 atoms): 63 s on 16 vCPUs (AMD EPYC).", "r²SCAN+rVV10 single point in our DFT code, 4 runs (100 atoms): 41 to 69 s each on 16 vCPUs (AMD EPYC).", "r²SCAN+rVV10 relaxation in our DFT code, 12 runs (100 atoms): 58 to 956 s each on 16 vCPUs (AMD EPYC, Intel Xeon).", "HSE06 single point in our DFT code (100 atoms): 12 s on one H200.", "HSE06 relaxation in our DFT code (100 atoms): 15 s on one H200.", "HSE06 relaxation in our DFT code, 3 runs (100 atoms): 293 to 3,248 s each on 16 vCPUs (AMD EPYC, Intel Xeon).", "HSE06 search for a lower electronic state in our DFT code (100 atoms): 39 s on one H200.", "r²SCAN+rVV10 search for a lower electronic state in our DFT code, 3 runs (100 atoms): 118 to 349 s each on 16 vCPUs (AMD EPYC, Intel Xeon).", "screened hybrid single point in our DFT code (100 atoms): 36 s on one H200.", "screened hybrid single point with a search for a lower electronic state in our DFT code (100 atoms): 53 s on one H200.", "rev-vdW-DF2 single point in our DFT code (100 atoms): 33 s on 16 vCPUs (AMD EPYC).", "rev-vdW-DF2 relaxation with a search for a lower electronic state in our DFT code, 2 runs (100 atoms): 59 to 167 s each on 16 vCPUs (AMD EPYC).", "r²SCAN+rVV10 spin–orbit single point in our DFT code (100 atoms): 15 s on one H200.", "r²SCAN+rVV10 spin–orbit single point with a search for a lower electronic state in our DFT code (100 atoms): 12 s on one H200.", "HSE06 search for a lower electronic state in our DFT code, 2 runs (100 atoms): 41 to 45 s each on one H100.", "screened hybrid single point with a search for a lower electronic state in our DFT code (100 atoms): 64 s on one H100.", "r²SCAN+rVV10 spin–orbit single point with a search for a lower electronic state in our DFT code (100 atoms): 17 s on one H100."]}